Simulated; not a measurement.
{"material": "amorphous Y₀.₇Ti₀.₃O₁.₆₅ on GaN", "family": "amorphous insulators on GaN and silicon carbide", "design": {"channel": "GaN", "host": "Y", "guest": "Ti", "share": 0.3, "nitrogen": 0}, "what": "one cell of amorphous Y₀.₇Ti₀.₃O₁.₆₅", "formula": "Ti11Y26O61", "method": "Quenched from the melt with the learned potential PET-MAD, which also gave the vibrations, and relaxed with its cell in r²SCAN (our DFT code). The gap with vibrations is from one snapshot, so its difference from the gap at rest is noisy. A gap is at Γ. It passes over one filled level for every 20 anions, and up to as many empty ones that are spread over fewer than ten atoms. The optical permittivity is from r²SCAN in VASP.", "check_against_measurements": {"summary": "Barriers for holes were compared with 18 photoemission values from three groups, mostly of simple oxides on GaN. A change of insulator within one group's values was 0.63 eV off, against 1.03 eV for predicting no change, but among the metal oxides alone it was hardly better than predicting no change. Barriers for electrons failed the same check (1.6 eV off, no better than no change), and oxynitrides, the interface's own dipole and the other properties are unchecked.", "properties": {"barrier for holes": {"bar": "missed, with an error in a change of 0.63 eV, where 0.5 was allowed and predicting no change gives 1.03", "least_change_taken_as_resolved": "0.65 eV"}}, "failed": {"barrier for electrons": "an error in a change of 1.63 eV, against a bar of 0.50 and 1.60 for predicting no change"}}, "known_limit": "Against 12 measured cases on GaN and SiC, ten of this method's conduction edges were within about 0.8 eV, as often high as low. MgO's was about 3 eV too low, and that of an oxide of Al and Ti 1.5 eV too high. So a change in the barrier for electrons between insulators was no better than predicting none.", "caveats": ["By our own rule, a cell is partly crystallised if its cations' strongest Bragg peak is over half a perfect crystal's. Glassy ones have 0.15 to 0.4 of it, and some lie between.", "The hybrid's gaps of these glasses can miss those of real films by about 2 eV either way. Silica's is 9.9 eV against a measured 8.9 (Afanas'ev and Stesmans, 2000), and MgO's barriers on GaN are 2.3 eV for holes and 0.1 for electrons, against a measured 1.2 and 2.8 (Supardan and colleagues, 2019)."], "quench_ps": 13.8, "partly_crystallised": false, "density_g_cm3": 4.614, "optical_permittivity_zz": 4.088, "gap_ev": {"r2scan": 3.808, "hse06": 5.027, "dielectric_dependent_pbe0": 5.743, "dielectric_dependent_pbe0_with_vibrations": 5.558}, "cations": {"Ti": {"anions_around": 5.273, "median_bond_angstrom": 1.927}, "Y": {"anions_around": 6.885, "median_bond_angstrom": 2.318}}, "largest_force_left_ev_angstrom": 0.033, "structure_from_learned_potential": {"lattice_angstrom": [[11.177, 0.0, 0.0], [0.0, 11.177, 0.0], [0.0, 0.0, 11.177]], "sites_fractional": [["Ti", 0.5551, 0.1581, 0.9977], ["O", 0.409, 0.6906, 0.369], ["O", 0.4941, 0.5511, 0.06], ["Y", 0.9751, 0.7278, 0.2983], ["Ti", 0.6631, 0.0609, 0.697], ["Y", 0.6335, 0.3307, 0.7563], ["Y", 0.6013, 0.7815, 0.2789], ["Y", 0.0486, 0.5261, 0.5377], ["O", 0.5355, 0.61, 0.5816], ["O", 0.472, 0.255, 0.874], ["O", 0.7968, 0.7042, 0.1926], ["Y", 0.2423, 0.8804, 0.6945], ["O", 0.0373, 0.9202, 0.2834], ["O", 0.8742, 0.239, 0.3212], ["O", 0.1244, 0.8211, 0.5437], ["Y", 0.5899, 0.7864, 0.664], ["Y", 0.0301, 0.1216, 0.2198], ["O", 0.3113, 0.9894, 0.8422], ["Ti", 0.8382, 0.5815, 0.0991], ["Y", 0.3249, 0.951, 0.2012], ["O", 0.2234, 0.8934, 0.0439], ["O", 0.4764, 0.0339, 0.0608], ["O", 0.0459, 0.3487, 0.6406], ["O", 0.786, 0.4305, 0.1463], ["Y", 0.4148, 0.0058, 0.4895], ["Ti", 0.4921, 0.2943, 0.4781], ["O", 0.9243, 0.6747, 0.4803], ["O", 0.2554, 0.0644, 0.6043], ["Y", 0.3403, 0.2737, 0.2353], ["Ti", 0.7652, 0.9352, 0.4643], ["Ti", 0.0899, 0.9539, 0.4318], ["O", 0.6229, 0.5871, 0.3415], ["Y", 0.1808, 0.2442, 0.5221], ["O", 0.4383, 0.7836, 0.1413], ["Ti", 0.9599, 0.3862, 0.297], ["Ti", 0.2609, 0.7418, 0.4556], ["O", 0.5489, 0.7533, 0.8655], ["Y", 0.6487, 0.0862, 0.2653], ["O", 0.5179, 0.9804, 0.6608], ["O", 0.6366, 0.3828, 0.4515], ["Y", 0.3958, 0.8504, 0.952], ["O", 0.1738, 0.6893, 0.323], ["O", 0.2574, 0.9203, 0.3856], ["O", 0.4145, 0.4278, 0.5297], ["O", 0.349, 0.2081, 0.4277], ["Y", 0.9311, 0.7926, 0.6548], ["Y", 0.0953, 0.465, 0.0532], ["O", 0.749, 0.365, 0.8958], ["O", 0.0751, 0.1129, 0.4244], ["O", 0.2357, 0.6032, 0.5477], ["O", 0.0117, 0.3125, 0.1487], ["O", 0.2689, 0.4143, 0.1216], ["Y", 0.8568, 0.5204, 0.8106], ["O", 0.485, 0.2911, 0.0964], ["Y", 0.8597, 0.2629, 0.0156], ["Y", 0.6074, 0.4028, 0.2275], ["O", 0.1981, 0.6358, 0.0537], ["O", 0.1017, 0.3763, 0.3828], ["O", 0.2166, 0.4722, 0.8607], ["O", 0.5081, 0.4984, 0.8218], ["O", 0.1733, 0.1967, 0.8499], ["O", 0.7524, 0.9265, 0.6644], ["O", 0.5017, 0.9626, 0.3144], ["O", 0.958, 0.602, 0.98], ["O", 0.7572, 0.1929, 0.677], ["Y", 0.3569, 0.1548, 0.7511], ["O", 0.9798, 0.5442, 0.2111], ["Ti", 0.1272, 0.341, 0.7898], ["Ti", 0.4834, 0.5564, 0.4294], ["O", 0.754, 0.9236, 0.2996], ["Y", 0.388, 0.4061, 0.9673], ["O", 0.6663, 0.799, 0.4753], ["Y", 0.1239, 0.6882, 0.8853], ["O", 0.0176, 0.6141, 0.7202], ["O", 0.4261, 0.4569, 0.3006], ["O", 0.9975, 0.3724, 0.8946], ["Y", 0.8017, 0.279, 0.5086], ["O", 0.7698, 0.6799, 0.6929], ["O", 0.5384, 0.2352, 0.3159], ["Y", 0.3503, 0.5325, 0.6912], ["O", 0.6927, 0.1736, 0.0917], ["O", 0.6975, 0.0847, 0.4693], ["O", 0.3763, 0.8187, 0.5639], ["O", 0.2756, 0.3317, 0.6868], ["O", 0.9717, 0.0934, 0.0361], ["O", 0.882, 0.4498, 0.4329], ["O", 0.7693, 0.4349, 0.6516], ["Ti", 0.5761, 0.6073, 0.9293], ["O", 0.7321, 0.6006, 0.9611], ["O", 0.2246, 0.1231, 0.1855], ["Y", 0.743, 0.5778, 0.5176], ["O", 0.0666, 0.8683, 0.8053], ["O", 0.3011, 0.7234, 0.8059], ["Y", 0.3273, 0.6145, 0.1901], ["O", 0.5182, 0.2097, 0.6155], ["O", 0.6317, 0.0942, 0.8552], ["Y", 0.1232, 0.0188, 0.9372], ["O", 0.9258, 0.9253, 0.4977]]}, "structure_after_r2scan": {"lattice_angstrom": [[10.818, 0.147, 0.202], [0.147, 11.113, 0.054], [0.202, 0.054, 11.424]], "sites_fractional": [["Ti", 0.5426, 0.1632, 0.9989], ["O", 0.4147, 0.703, 0.3581], ["O", 0.5079, 0.55, 0.0553], ["Y", 0.9617, 0.742, 0.3066], ["Ti", 0.649, 0.0575, 0.6965], ["Y", 0.6427, 0.3241, 0.7442], ["Y", 0.5979, 0.7893, 0.2773], ["Y", 0.0572, 0.5301, 0.5315], ["O", 0.5279, 0.5976, 0.5771], ["O", 0.4586, 0.2597, 0.8813], ["O", 0.7886, 0.7121, 0.1955], ["Y", 0.2455, 0.8781, 0.689], ["O", 0.0321, 0.9322, 0.2972], ["O", 0.8816, 0.2385, 0.3254], ["O", 0.1226, 0.8214, 0.5448], ["Y", 0.5708, 0.777, 0.6671], ["Y", 0.0254, 0.1199, 0.2176], ["O", 0.2932, 0.9694, 0.8467], ["Ti", 0.8415, 0.5938, 0.0979], ["Y", 0.3284, 0.9757, 0.2023], ["O", 0.2048, 0.9206, 0.066], ["O", 0.4559, 0.0393, 0.0431], ["O", 0.0496, 0.3384, 0.6293], ["O", 0.7873, 0.4419, 0.1293], ["Y", 0.4305, 0.0037, 0.4872], ["Ti", 0.5247, 0.281, 0.4873], ["O", 0.9174, 0.673, 0.4837], ["O", 0.2639, 0.065, 0.6087], ["Y", 0.3188, 0.3024, 0.2531], ["Ti", 0.7491, 0.9289, 0.4727], ["Ti", 0.0828, 0.9628, 0.4424], ["O", 0.6256, 0.5636, 0.3506], ["Y", 0.2061, 0.2353, 0.5252], ["O", 0.438, 0.7943, 0.1459], ["Ti", 0.9716, 0.3863, 0.2953], ["Ti", 0.2628, 0.7516, 0.4491], ["O", 0.5378, 0.7494, 0.8691], ["Y", 0.6671, 0.1021, 0.2739], ["O", 0.4968, 0.9707, 0.6783], ["O", 0.6647, 0.3556, 0.5232], ["Y", 0.3715, 0.831, 0.9666], ["O", 0.1661, 0.699, 0.3203], ["O", 0.2576, 0.9295, 0.3881], ["O", 0.4193, 0.4099, 0.5084], ["O", 0.3754, 0.191, 0.421], ["Y", 0.9218, 0.7887, 0.6551], ["Y", 0.0874, 0.4577, 0.0443], ["O", 0.732, 0.3722, 0.8972], ["O", 0.0581, 0.1227, 0.4575], ["O", 0.2528, 0.5974, 0.5252], ["O", 0.0065, 0.3129, 0.1432], ["O", 0.2589, 0.4406, 0.1232], ["Y", 0.8589, 0.5208, 0.8149], ["O", 0.4663, 0.2932, 0.1043], ["Y", 0.8509, 0.2674, 0.0131], ["Y", 0.5971, 0.4175, 0.1982], ["O", 0.2548, 0.6678, 0.0109], ["O", 0.1238, 0.3652, 0.3659], ["O", 0.2102, 0.462, 0.8634], ["O", 0.5115, 0.4988, 0.815], ["O", 0.1592, 0.1849, 0.8415], ["O", 0.7362, 0.9135, 0.6621], ["O", 0.5121, 0.9767, 0.299], ["O", 0.9721, 0.6089, 0.98], ["O", 0.7695, 0.1726, 0.6719], ["Y", 0.3629, 0.1372, 0.7648], ["O", 0.9821, 0.5483, 0.2087], ["Ti", 0.1258, 0.3313, 0.7821], ["Ti", 0.4721, 0.5575, 0.4212], ["O", 0.7667, 0.9268, 0.3114], ["Y", 0.385, 0.4184, 0.9682], ["O", 0.6473, 0.7988, 0.4738], ["Y", 0.1326, 0.6709, 0.8619], ["O", 0.0214, 0.6062, 0.7094], ["O", 0.4153, 0.4784, 0.2878], ["O", 0.9897, 0.37, 0.8901], ["Y", 0.8671, 0.2704, 0.5344], ["O", 0.7557, 0.6685, 0.6958], ["O", 0.5795, 0.2719, 0.3256], ["Y", 0.36, 0.523, 0.6789], ["O", 0.6842, 0.1765, 0.0927], ["O", 0.6533, 0.068, 0.4795], ["O", 0.38, 0.8169, 0.5518], ["O", 0.2801, 0.3251, 0.6893], ["O", 0.9599, 0.0954, 0.042], ["O", 0.8981, 0.4471, 0.433], ["O", 0.8083, 0.4268, 0.6633], ["Ti", 0.5849, 0.6039, 0.9197], ["O", 0.7431, 0.6186, 0.9608], ["O", 0.2208, 0.1451, 0.2087], ["Y", 0.7392, 0.557, 0.5286], ["O", 0.0602, 0.854, 0.8002], ["O", 0.3053, 0.7021, 0.7639], ["Y", 0.3172, 0.6322, 0.1879], ["O", 0.5187, 0.1965, 0.6355], ["O", 0.6231, 0.1007, 0.8497], ["Y", 0.1029, 0.0058, 0.9318], ["O", 0.9167, 0.9246, 0.5059]]}, "run_times": ["r²SCAN and HSE06 on the channel's crystal in our DFT code (4 atoms): 11 s on 16 vCPUs (Intel Xeon).", "melt, quench and vibrations of the glass with PET-MAD, 6 runs (98 atoms): 1,587 to 1,662 s each on 4 vCPUs (AMD EPYC).", "r²SCAN relaxation of the glass in our DFT code, 6 runs (98 atoms): 84 to 285 s each on 16 vCPUs (AMD EPYC).", "levels of the glass in our DFT code, once with HSE06 and twice with dielectric-dependent PBE0, 6 runs (98 atoms): 215 to 351 s each on 16 vCPUs (AMD EPYC).", "melt and quench of the insulator on the channel with PET-MAD, 10 runs (283 atoms): 830 to 1,742 s each on 16 vCPUs (AMD EPYC, Intel Xeon).", "r²SCAN relaxation of the stack in our DFT code, 10 runs (373 atoms): 442 to 1,007 s each on 16 vCPUs (AMD EPYC, Intel Xeon)."]}